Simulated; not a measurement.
{"reaction": "Co(acac)3 + HF → CoF(acac)2 + Hacac", "what": "Exchange of acac in tris(acetylacetonato)cobalt with HF, in the gas", "ligands": {"acac": "acetylacetonato"}, "about": "Each species is calculated as one uncharged molecule in vacuum, in its lowest form found, whatever its form in a real solid, liquid or vapour. Molecules are chosen to fill series, and some have never been made.", "series": ["Exchange of acac in M(acac)3 with HF, in the gas", "Exchange of acac in Co(acac)3 with a co-reactant, in the gas"], "method": {"program": "The DFT code, in Gaussian basis sets, with all electrons and scalar relativity (X2C).", "structures": "Shapes, conformers and spins were searched with the learned potential OrbMol-v2. The lowest few of each spin were then relaxed in PBE0-D3(BJ), which also gave the harmonic vibrations. That used x2c-TZVPPall on C and H, and the energies' basis on other atoms.", "energies": "Single points on those structures, each with a search for lower electronic states, in x2c-TZVPPall (quadruple zeta from K on) with added diffuse functions, and with no counterpoise correction. Open shells are unrestricted, and so is a singlet where that lowers it. Each species has the spin that is lowest in ωB97M-V, which is the main method. ωB97M(2) is a double hybrid. Its second-order term can fail badly for a partly filled d shell, above all in the first row.", "thermal_terms": "An ideal gas at 1 bar, of rigid rotors with PBE0-D3(BJ)'s unscaled harmonic vibrations. The entropy of modes under about 100 cm⁻¹ is damped by Grimme's formula. Only one conformer counts, so entropies and free energies of floppy molecules are rough. All the methods share these terms, and the spin–orbit shift.", "charges_and_bond_orders": "Intrinsic charges and spin populations come from the DFT code's own form of intrinsic atomic orbitals, and bond orders are Wiberg–Mayer indices in similar orbitals.", "spin_orbit_coupling": "Only degenerate radicals' first-order lowering is counted, from their PBE0 orbitals, or for a free atom from the DFT code's built-in PBE atom."}, "check_against_measurements": "This reaction counts as unchecked, as the check had too few cases like it. On 30 measured exchange enthalpies (nearly all the mean, per ligand, of replacing all of a centre's halides, methyls or hydrides with HF or water), ωB97M-V is off by a mean of 5 kJ/mol (11%), and passes the marks that were set beforehand.", "check_of_the_search": "Of 139 random reactions that were searched again, with 2.5 times the effort and other random starts, 0 of 263 species and 2 of 32 saddles came out over 4 kJ/mol lower. The largest fall in a barrier was 41 kJ/mol (13%). The reaction enthalpies moved by a mean of 0.1 kJ/mol (0.04%). That leaves out 1 whose repeat hadn't ended.", "doubts": ["Some of these results are doubtful; see the notes after them."], "products_less_reactants": {"enthalpy_at_298_K_kJ_per_mol": {"ωB97M-V": 102.4, "PBE0-D3(BJ)": 59.4, "r²SCAN-D4": 108.9, "ωB97M(2)": 173.9}, "agreement": "The 4 values agree on its sign. They span 115 kJ/mol, or 112% of ωB97M-V's.", "its_parts_kJ_per_mol": {"ωB97M-V electronic energy": 106.0, "spin–orbit shift": 0.0, "PBE0-D3(BJ) zero-point energy": -2.5, "heating to 298 K": -1.1}, "PBE0-D3(BJ)_entropy_at_298_K_J_per_mol_K": 117, "ωB97M-V_Gibbs_energy_at_1_bar_kJ_per_mol": {"298 K": 67, "500 K": 43, "700 K": 18}, "D3(BJ)_dispersion's_part_of_PBE0's_value_kJ_per_mol": 20.9}, "barrier": {"path": "One step, in the reactant's spin, in which one molecule of the co-reactant binds to the centre, and passes a hydrogen to the leaving ligand's donor atom. No other mechanism was searched, and one may be faster. No saddle in the product's spin was searched, nor the crossing to it, so the real rate may be higher or lower by powers of ten. Any complex of the two reactants isn't calculated here. Where a Lewis acid meets a base such as NH3 or H2O, the barrier from their complex can be higher by 100 kJ/mol or more.", "search": "It's the lowest found in 32 tries with the learned potential OrbMol-v2, refined in PBE0-D3(BJ). Only the potential's own saddle, which lies close by, was followed downhill to both sides.", "check_against_measurements": "This kind of step is unchecked, as the check had no such case. A check on 9 measured activation energies (of β-hydride elimination from alkyls of B, Al and Ga, and of the decay of SiH4, Si2H6 and GeH4) missed its marks, as only 5 gave a saddle in PBE0. With ωB97M-V added for such saddles, 9 of the same cases give one, and ωB97M-V is off by a mean of 10 kJ/mol (6.3%), and most on Si2H6, whose saddle lies under its products. Its changes between like molecules are 83% off, and too few are clear for a verdict.", "notes": ["The saddle is a singlet, and leads to products of that spin or to their complex. Reaching the quintet product needs a change of spin, and a saddle in that spin may lie lower."], "from_the_separate_reactants_to_the_saddle_without_tunnelling": {"enthalpy_at_298_K_kJ_per_mol": {"ωB97M-V": 105.2, "PBE0-D3(BJ)": 92.3, "r²SCAN-D4": 95.6, "ωB97M(2)": 117.6}, "agreement": "The 4 values agree on its sign. They span 25 kJ/mol, or 24% of ωB97M-V's.", "its_parts_kJ_per_mol": {"ωB97M-V electronic energy": 106.1, "spin–orbit shift": 0.0, "PBE0-D3(BJ) zero-point energy": 1.9, "heating to 298 K": -2.8}, "PBE0-D3(BJ)_entropy_at_298_K_J_per_mol_K": -116, "ωB97M-V_Gibbs_energy_at_1_bar_kJ_per_mol": {"298 K": 140, "500 K": 165, "700 K": 190}, "D3(BJ)_dispersion's_part_of_PBE0's_value_kJ_per_mol": -10.7}, "saddle_in_PBE0-D3(BJ)": {"imaginary_wavenumber_cm⁻¹": 126, "breaking": [{"bond": "F–H", "length_Å": 0.958, "order": 0.58}, {"bond": "Co–O", "length_Å": 3.025, "order": 0.03}], "forming": [{"bond": "O–H", "length_Å": 1.485, "order": 0.19}, {"bond": "Co–F", "length_Å": 2.735, "order": 0.05}], "moving_hydrogen's_intrinsic_charge_e": 0.46, "centre's_intrinsic_charge_e": 1.43, "atoms_Å": "Co 0.000 0.000 0.000; C 3.669 -1.615 -0.924; C 2.184 -1.423 -0.930; O 1.771 -0.558 -0.100; C 1.391 -2.169 -1.795; C -0.006 -2.105 -1.802; C -0.794 -2.990 -2.714; O -0.698 -1.333 -1.086; H 3.991 -1.891 0.081; H 3.986 -2.379 -1.631; H 4.151 -0.666 -1.169; H 1.874 -2.872 -2.455; H -0.170 -3.725 -3.217; H -1.286 -2.359 -3.458; H -1.576 -3.492 -2.144; C 1.036 2.758 2.884; C 0.612 1.452 2.289; O 0.521 1.452 1.031; C 0.330 0.367 3.121; C -0.163 -0.839 2.646; C -0.538 -1.928 3.601; O -0.357 -1.126 1.424; H 0.241 3.488 2.716; H 1.229 2.679 3.952; H 1.926 3.120 2.369; H 0.450 0.491 4.186; H -0.293 -1.673 4.629; H -0.031 -2.851 3.317; H -1.612 -2.108 3.519; C -3.869 0.440 -3.195; C -2.598 0.678 -2.419; O -2.693 0.702 -1.185; C -1.406 0.869 -3.166; C -0.141 1.141 -2.677; C 0.937 1.530 -3.649; O 0.257 1.142 -1.463; H -4.225 -0.568 -2.969; H -3.740 0.540 -4.271; H -4.636 1.135 -2.849; H -1.516 0.907 -4.240; H 0.575 1.600 -4.673; H 1.745 0.796 -3.597; H 1.357 2.491 -3.345; F -2.246 1.012 1.187; H -2.502 0.961 0.265"}}, "rates": {"method": "Transition-state theory for this one path, with no tunnelling or recrossing, for a free precursor molecule in 100 Pa of the co-reactant. It's capped where the step or its reverse would outrun the collisions of hard spheres 5 Å across. Where the two bind by over about 90 kJ/mol, most of the precursor can be held as their complex, and reacts more slowly than this. No saddle in the product's spin was searched, nor the crossing to it, so the real rate may be higher or lower by powers of ten. It's the forward rate alone, in the high-pressure limit, so a small molecule at a reactor's pressure can be far slower, and a surface far faster. The rates aren't checked against measurements, and an error of 10 kJ/mol changes one 8-fold at 300 °C. The methods share their entropies, whose error can be tenfold too, and isn't in the spread.", "200 °C": {"log10_of_the_rate_per_s": {"ωB97M-V": -7.8, "PBE0-D3(BJ)": -6.4, "r²SCAN-D4": -6.7, "ωB97M(2)": -9.2}, "spread_across_methods_in_powers_of_ten": 2.8, "in_ωB97M-V": {"set_by": "the saddle", "ΔH_kJ_per_mol": 105, "log10_of_the_prefactor_of_exp(−ΔH/RT)_per_s": 3.8}}, "300 °C": {"log10_of_the_rate_per_s": {"ωB97M-V": -5.8, "PBE0-D3(BJ)": -4.6, "r²SCAN-D4": -4.9, "ωB97M(2)": -6.9}, "spread_across_methods_in_powers_of_ten": 2.3, "in_ωB97M-V": {"set_by": "the saddle", "ΔH_kJ_per_mol": 105, "log10_of_the_prefactor_of_exp(−ΔH/RT)_per_s": 3.8}}, "400 °C": {"log10_of_the_rate_per_s": {"ωB97M-V": -4.3, "PBE0-D3(BJ)": -3.3, "r²SCAN-D4": -3.6, "ωB97M(2)": -5.3}, "spread_across_methods_in_powers_of_ten": 2.0, "in_ωB97M-V": {"set_by": "the saddle", "ΔH_kJ_per_mol": 105, "log10_of_the_prefactor_of_exp(−ΔH/RT)_per_s": 3.8}}}, "species": [{"species": "Co(acac)3", "name": "tris(acetylacetonato)cobalt", "formula": "C15H21CoO6", "spin": "singlet", "spins_tried": ["singlet", "triplet", "quintet"], "starts_relaxed": {"by the learned potential": 46, "by DFT, until clearly higher": 6}, "in_PBE0-D3(BJ)": {"bonds_to_the_centre": [{"ligand": "acac", "count": 3, "binds": "by 2 of its 2 possible donor atoms", "distances_Å": {"Co–O": [1.875, 1.875]}, "sum_of_those_bonds'_orders": 0.8, "ligand's_intrinsic_charge_e": -0.45}], "angles_degrees": {"O–Co–O": [88, 89, 96, 174, 175]}, "centre's_charge_e": {"intrinsic": 1.35, "Bader": 1.58}, "dipole_moment_D": 0.04, "highest_filled_level_eV": -6.29, "orbital_gap_eV": 5.3, "zero_point_energy_kJ_per_mol": 899.6, "entropy_at_298_K_J_per_mol_K": 677, "strongest_harmonic_infrared_bands_[cm⁻¹,km/mol]": [[1455, 328], [1474, 161], [1517, 370], [1577, 927], [1658, 1646]], "atoms_Å": "Co 0.000 0.000 0.000; C 3.823 -1.572 0.205; C 2.377 -1.444 -0.168; O 1.794 -0.440 0.324; C 1.793 -2.399 -1.001; C 0.459 -2.361 -1.407; C -0.078 -3.451 -2.284; O -0.381 -1.472 -1.098; H 3.914 -1.583 1.292; H 4.278 -2.470 -0.209; H 4.360 -0.693 -0.156; H 2.408 -3.217 -1.347; H 0.691 -4.162 -2.577; H -0.528 -3.009 -3.174; H -0.871 -3.977 -1.748; C 0.463 3.021 2.791; C 0.153 1.667 2.228; O 0.294 1.573 0.977; C -0.250 0.641 3.082; C -0.546 -0.653 2.653; C -0.986 -1.681 3.652; O -0.486 -1.067 1.463; H -0.151 3.769 2.288; H 0.293 3.070 3.864; H 1.506 3.262 2.577; H -0.337 0.860 4.136; H -0.977 -1.297 4.670; H -0.333 -2.552 3.582; H -1.995 -2.012 3.398; C -3.753 1.440 -0.988; C -2.274 1.207 -1.066; O -1.807 0.477 -0.149; C -1.540 1.784 -2.102; C -0.165 1.617 -2.263; C 0.535 2.294 -3.403; O 0.588 0.930 -1.518; H -4.267 0.479 -1.045; H -4.110 2.090 -1.783; H -3.996 1.879 -0.019; H -2.066 2.395 -2.820; H -0.157 2.825 -4.055; H 1.086 1.550 -3.981; H 1.266 2.998 -3.001"}}, {"species": "HF", "name": "hydrogen fluoride", "formula": "HF", "smiles": "F", "spin": "singlet"}, {"species": "CoF(acac)2", "name": "bis(acetylacetonato)fluorocobalt", "formula": "C10H14CoFO4", "spin": "quintet", "⟨S²⟩_in_ωB97M-V": 6.01, "spins_tried": ["singlet", "triplet", "quintet"], "electronic_energies_of_other_low_spins_over_this_one_kJ_per_mol": {"triplet": {"ωB97M-V": 10.0, "PBE0-D3(BJ)": 21.1, "r²SCAN-D4": 3.9, "ωB97M(2)": -19.7}, "broken-symmetry singlet (a mixture of spins, with ⟨S²⟩ = 0.31 in ωB97M-V)": {"ωB97M-V": 18.6, "PBE0-D3(BJ)": 39.8, "r²SCAN-D4": 0.5, "ωB97M(2)": -31.1}}, "starts_relaxed": {"by the learned potential": 102, "by DFT, until clearly higher": 7}, "in_PBE0-D3(BJ)": {"bonds_to_the_centre": [{"ligand": "F", "count": 1, "distances_Å": {"Co–F": 1.742}, "bond_order": 0.6, "relaxed_force_constant_N_per_m": 374, "ligand's_intrinsic_charge_e": -0.63}, {"ligand": "acac", "count": 2, "binds": "by 2 of its 2 possible donor atoms", "distances_Å": {"Co–O": [1.919, 1.985]}, "sum_of_those_bonds'_orders": 0.69, "ligand's_intrinsic_charge_e": -0.56}], "angles_degrees": {"F–Co–O": [95, 121], "O–Co–O": [86, 89, 118, 169]}, "centre's_charge_e": {"intrinsic": 1.75, "Bader": 1.81}, "centre's_intrinsic_spin_population": 3.14, "dipole_moment_D": 3.63, "highest_filled_level_eV": -6.83, "orbital_gap_eV": 3.73, "zero_point_energy_kJ_per_mol": 599.1, "entropy_at_298_K_J_per_mol_K": 601, "strongest_harmonic_infrared_bands_[cm⁻¹,km/mol]": [[675, 154], [1442, 371], [1472, 158], [1576, 876], [1648, 1028]], "atoms_Å": "Co 0.000 0.000 0.000; F -0.430 1.137 -1.248; C 1.876 2.879 2.537; C 0.916 1.809 2.115; O 1.153 1.262 1.008; C -0.158 1.471 2.953; C -1.078 0.480 2.643; C -2.173 0.144 3.605; O -1.083 -0.211 1.570; H 1.868 3.674 1.790; H 1.635 3.294 3.514; H 2.886 2.464 2.554; H -0.262 1.992 3.893; H -2.127 0.745 4.511; H -3.137 0.294 3.115; H -2.107 -0.915 3.864; C 3.140 -2.680 -0.834; C 1.729 -2.187 -0.777; O 1.576 -1.086 -0.151; C 0.711 -2.918 -1.373; C -0.638 -2.535 -1.322; C -1.677 -3.395 -1.974; O -1.062 -1.501 -0.745; H 3.761 -1.927 -1.324; H 3.519 -2.794 0.183; H 3.227 -3.626 -1.364; H 0.968 -3.835 -1.881; H -1.254 -4.289 -2.427; H -2.191 -2.808 -2.737; H -2.423 -3.678 -1.230"}}, {"species": "Hacac", "name": "acetylacetone (enol)", "formula": "C5H8O2", "smiles": "CC(=O)/C=C(/C)O", "spin": "singlet"}], "notes_on_the_results": {"doubts": ["Without the double hybrid the functionals' values of the reaction energy still span 50 kJ/mol, and no CCSD(T) decides between them.", "The reaction energy by ωB97M(2) lies 65 kJ/mol outside the range of ωB97M-V, PBE0-D3(BJ) and r²SCAN-D4. Either side may be wrong, as where one determinant describes a species badly.", "The methods disagree on the spin of CoF(acac)2: the triplet is lower in ωB97M(2). Every value is for the quintet.", "The methods disagree on the spin of CoF(acac)2: the broken-symmetry singlet (a mixture of spins, with ⟨S²⟩ = 0.31 in ωB97M-V) is lower in ωB97M(2). Every value is for the quintet."]}, "run_times": ["search over shapes, conformers and spins, with the learned potential OrbMol-v2, 4 runs (2 to 43 atoms): 10 to 929 s each on 4 vCPUs (AMD EPYC).", "PBE0-D3(BJ) relaxations and vibrations, in the DFT code (43 atoms): 1,507 s on 32 vCPUs (AMD EPYC).", "single points in four functionals, with PBE0's charges and bond orders, in the DFT code, 2 runs (43 to 45 atoms): 537 to 1,084 s each on 32 vCPUs (AMD EPYC).", "PBE0-D3(BJ) relaxations and vibrations, in the DFT code, 2 runs (2 to 15 atoms): 4 to 47 s each on 4 vCPUs (AMD EPYC).", "single points in four functionals, with PBE0's charges and bond orders, in the DFT code, 2 runs (2 to 15 atoms): 9 to 66 s each on 4 vCPUs (AMD EPYC).", "PBE0-D3(BJ) relaxations and vibrations, in the DFT code (30 atoms): 4,566 s on 16 vCPUs (AMD EPYC).", "single points in four functionals, with PBE0's charges and bond orders, in the DFT code, 3 runs (30 atoms): 566 to 888 s each on 16 vCPUs (AMD EPYC).", "search for the saddle point, with the learned potential OrbMol-v2 (45 atoms): 2,510 s on 4 vCPUs (AMD EPYC).", "PBE0-D3(BJ) saddle search and vibrations, in the DFT code (45 atoms): 1,614 s on 32 vCPUs (AMD EPYC)."]}